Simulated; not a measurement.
{"formula": "NaNbB4", "space_group": "P6/mmm", "property": "optical response and colour of a metal", "method": {"name": "r²SCAN", "program": "dft", "known_error": "In our tests on 21 metals, its reflectance near 633 nm missed the measured one by 4 percentage points in the median, but by 19 to 28 in copper, TiN and AuAl₂, and in an earlier test by 38 in VN."}, "notes": ["The spectrum is that of independent particles, without local fields or spin–orbit coupling. The free electrons' damping isn't calculated, but taken as 0.1 eV. The transitions between bands are smeared by 0.1 eV, and their lifetimes, which would smooth peaks and dips, are left out.", "A reflectance is a flat surface's at normal incidence, and the colour is that of its mirror reflection in daylight. They and ε are means over polarisations. The film is free-standing and has that mean ε, and the sunlight is AM1.5G. The sphere is far smaller than the wavelength, and a value for a range is a mean over photon energy.", "The lowest plasmon is taken as the first energy at which ε₁ rises through zero with an ε₂ under 2, or under 5 if that zero is sharp. The strongest peak of energy loss can lie far higher."], "structure": {"cell": {"a": 3.051, "c": 7.674}, "sites": [["Na", "1a", 0, 0, 0], ["Nb", "1b", 0, 0, 0.5], ["B", "4h", "1/3", "2/3", 0.2826]], "relaxed_in": "r²SCAN", "starting_structure": "a calculated one from the Open Quantum Materials Database"}, "values": {"unscreened_plasma_energy_of_free_electrons_eV": 2.96, "least_unscreened_plasma_energy_over_polarisations_eV": 1.12, "polarisation_of_plasmon_and_onset": "across c", "lowest_plasmon_eV": 7.98, "interband_onset_eV": null, "reflectance_percent": {"450 nm": 39, "550 nm": 44, "633 nm": 47, "650 nm": 47}, "permittivity_at_633_nm": {"ε1": 5.0, "ε2": 15}, "interband_ε2": {"0.5 eV": 18, "0.75 eV": 16, "1 eV": 14, "1.25 eV": 15, "1.5 eV": 15, "2 eV": 15, "3 eV": 9.8, "5 eV": 9.5}, "colour_CIELAB": {"L*": 73, "a*": 1, "b*": 6, "C*": 6}, "sunlight_absorbed_by_an_opaque_piece_percent": 55, "daylight_through_a_10_nm_film_percent": 36, "width_of_hyperbolic_range_eV": 0.0, "absorption_of_a_small_sphere_in_water_um2_per_um3": {"400 to 700 nm": 13, "700 to 1350 nm": 3.8}, "mean_interband_ε2_from_800_to_2500_nm": 15}, "ground_state": {"method": "r²SCAN", "program": "dft", "energy_above_hull_meV_per_atom": 21, "magnetic_order": "none"}, "notes_on_the_results": {"notes": ["The free electrons' plasma energy is 2.96 eV (3.5 across c and 1.1 along c). The plasmon is given for light polarised across c, where the crystal conducts best. That polarisation's ε₁ first rises through zero at 0.76 eV, but with an ε₂ of 26 that is too damped to count as a plasmon. The lowest zero that is sharp, or has little loss, is the plasmon at 7.98 eV. By axis, the lowest plasmons are: 7.98 eV (a zero at 0.76 eV is too damped) across c and none under 8 eV (a zero at 0.31 eV is too damped) along c.", "Up to 8 eV, the mean ε₂ of the transitions between bands has a local peak of 7.8 at 6.6 eV. For light polarised across c, the ε₂ of the transitions between bands is already over 1 at 0.3 eV, the lowest energy that is looked at, so no onset is given. A clear window, in which it stays under 1 just above the plasmon, is looked for only where the plasmon lies under 5 eV.", "At 633 nm, by axis, ε is 0.50 + 20i across c and 14 + 4.5i along c. Depending on the polarisation, it reflects 54% across c and 35% along c, a contrast of 19 points.", "The absorption of a small sphere of it in water has no strong, clear peak between 0.5 and 5 eV, but rises to 46 μm² per μm³ by 5 eV. The sphere's plasmon needs ε₁ near −3.5 and a small ε₂.", "From 4.65 eV to 6.19 eV, ε₁ is negative for one polarisation and positive for another, and that is the widest of several such stretches. But to count as hyperbolic it has to be larger in size than ε₂ in both, and no such range is 0.05 eV wide. Within that stretch it comes nearest at 5.46 eV, where ε is −3.8 + 7.7i across c and 5.2 + 11i along c."]}, "run_times": {"this_property": ["r²SCAN single point with independent-particle optics (6 atoms, 1,176 k-points, 45 bands, k·p interpolation between the k-points): 29 s on 4 vCPUs (Intel Xeon)."]}}